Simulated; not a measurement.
{"formula": "Cs3Rb2PuF9", "space_group": "P-3m1", "property": "orbital make-up of the electronic states", "method": {"name": "r²SCAN+U (U = 1 eV on Pu), with Löwdin's projections of the states", "program": "dft", "known_error": "We haven't tested it with a U on an f shell, and without a U another choice of orbitals often changes a share by 10 to 60% of itself, and typically moves a centre by 0.1 eV, or by 0.3 for an early metal's d and 0.7 for a metal's p."}, "notes": ["The DFT code projects the states on free atoms' orbitals, made orthogonal by Löwdin's method, and our own script averages over energy, so counts and shares are approximate.", "A shell's centre is the mean energy of the middle 80% of its filled states, over all its element's atoms, and its marks are the means around their 10% and 90% points. Its count includes its share of the bonds, so a formally empty shell has one too.", "What a shell has below the lowest energy that is counted, as in the 2s bands of N, O and F, is left out, so its count can be short.", "Energies are from the valence-band top, and states are counted down to −12 eV, or −17 for Cs 5p and Rb 4p. A shell may have gaps between its marks, so its centre is a mean and needn't be a level. Weight in a distant band can pull a mark far out, and the centre too.", "The U lowers the filled states of the shell that it acts on and raises the empty ones, so these figures depend on its size.", "In reality the 5f states of Pu are much changed by spin–orbit coupling and by correlation, which are left out, so their figures are only a rough guide.", "The shares of the highest filled and the lowest empty state are means over any states that are degenerate with them. Those within 0.3 eV can differ, since a flatter band nearby can outweigh that state.", "The rest of the states lies in shells that aren't named, such as most elements' outer s, or in no orbital, as between the atoms. Most metals' empty p shells aren't projected on, so their neighbours' counts and shares take in part of that weight.", "The empty d shell of Cs isn't projected on, so the other atoms' shares take in part of that weight.", "The d shell of Pu is wide enough to take in part of the neighbours' states, so its weight in the filled states can be too high.", "These states are calculated without spin–orbit coupling, which would split Cs 5p and Rb 4p.", "The remaining notes are on the crystal's structure and ground state.", "r²SCAN+U can choose the wrong magnetic order, or give one to a crystal that really has none."], "caution": "The crystal's structure or ground state is in some doubt; see the notes after the results.", "values": {"filled_shells": {"Cs 5p": {"electrons_per_atom": 5.9, "centre_eV": -6.08, "lower_mark_eV": -6.4, "upper_mark_eV": -5.8}, "Rb 4p": {"electrons_per_atom": 6.0, "centre_eV": -7.67, "lower_mark_eV": -7.8, "upper_mark_eV": -7.1}, "Pu 6d": {"electrons_per_atom": 1.2, "centre_eV": -3.69, "lower_mark_eV": -4.7, "upper_mark_eV": -3.5}, "Pu 5f": {"electrons_per_atom": 4.6, "centre_eV": -1.17, "lower_mark_eV": -3.3, "upper_mark_eV": 0.0}, "F 2p": {"electrons_per_atom": 5.7, "centre_eV": -2.19, "lower_mark_eV": -3.8, "upper_mark_eV": -0.5}}, "shares_within_0.3_eV_of_the_valence_band_top_percent": {"Pu 5f": 76, "F 2p": 22, "the rest": 2}, "shares_within_0.3_eV_of_the_conduction_band_bottom_percent": {"Pu 5f": 92, "F 2p": 6, "the rest": 2}, "shares_of_the_highest_filled_state_percent": {"Pu 5f": 77, "F 2p": 20, "the rest": 2}, "shares_of_the_lowest_empty_state_percent": {"Pu 5f": 92, "F 2p": 6, "the rest": 2}, "other_spins_edge_below_the_valence_band_top_eV": 0.39, "other_spins_edge_above_the_conduction_band_bottom_eV": 0.97, "top_and_bottom_have_opposite_spins": false}, "structure": {"cell": {"a": 7.06, "c": 8.794}, "sites": [["Cs", "1a", 0, 0, 0], ["Cs", "2d", "1/3", "2/3", 0.2278], ["Rb", "2d", "1/3", "2/3", 0.8041], ["Pu", "1b", 0, 0, 0.5], ["F", "3e", 0.5, 0, 0], ["F", "6i", 0.1377, 0.8623, 0.6536]], "relaxed_in": "r²SCAN+U (U = 1 eV on Pu)", "starting_structure": "a calculated one from the Alexandria database"}, "ground_state": {"method": "r²SCAN+U", "program": "dft", "energy_above_hull_meV_per_atom": 55, "magnetic_order": "ferromagnetic", "kind_of_order_is_decided_in_this_method": false}, "notes_on_the_results": {"notes": ["The highest energy at which Cs 5p holds most of the states is −5.81 eV, and the next band begins 1.70 eV above that. The highest energy at which Rb 4p holds most of the states is −7.51 eV, and the next band begins 1.05 eV above that.", "The remaining notes are on the crystal's structure and ground state.", "The ground state's moments on plutonium are the spins alone, without the orbital moments that spin–orbit coupling brings. The real moments on plutonium, and their order, may be quite different, or they may vanish.", "The magnetic order is undecided, since the lowest states are too close to rank with confidence. The spins lie 7.1 Å or more apart and hardly couple, so they would be paramagnetic at all but the lowest temperatures.", "The electrons with a U may settle in several states, and this is the lowest that a search found in this cell."]}, "run_times": {"this_property": ["r²SCAN+U single point with density of states (15 atoms, 48 k-points, 567-point k-mesh for the density of states, spin-polarised): 51 s on 16 vCPUs (Intel Xeon)."]}}